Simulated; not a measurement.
{"property": "capture of carriers at a defect's level", "host": "Hf₀.₅Zr₀.₅O₂ in hafnia's polar orthorhombic form, with Hf and Zr in alternate (001) planes", "formula": "HfZrO4", "space_group": "Pc", "defect": "Y on a site of Hf next to Y on a site of Hf", "symbol": "Y_Hf–Y_Hf", "level": "(-1/-2)", "series": ["Capture at the levels of Y_Hf–Y_Hf in Hf₀.₅Zr₀.₅O₂ in hafnia's polar orthorhombic form, with Hf and Zr in alternate (001) planes", "Capture at the (-1/-2) level of Y_Hf in Hf₀.₅Zr₀.₅O₂ in hafnia's polar orthorhombic form, with Hf and Zr in alternate (001) planes, alone and with a neighbouring defect"], "method": "Every value is calculated by DFT, and not measured, in our plane-wave PAW DFT code. Each is under its method's name: the screened hybrid HSE06; DD-r²SCAN, which is r²SCAN with a share of 1/ε∞ = 0.205 of unscreened exact exchange; the middle-range hybrid HISS; or plain r²SCAN, whose gap is too narrow. The cell has 144 sites, on r²SCAN's lattice, with one mean-value k-point and smooth cutoffs centred on 510 eV (HSE06 and HISS) and 540 eV (DD-r²SCAN and r²SCAN). Each charge's start came from a search of many sites, shapes and spins in r²SCAN and HSE06, on an earlier build, or from further HSE06 relaxations that bettered it. HSE06 relaxed those starts. To find two states that a downhill path joins, one charge's structure is then given the other charge and relaxed. Each method relaxed both states at those spins, and followed each along the line through the minima, with closed shells kept unpolarised. Lower electronic states were searched for at both minima's structures, and not at the other points. The points take a looser SCF tolerance than the default, which moved a test's energy by under 0.2 meV. Where the carrier leaves its orbital on the defect, the difference of the two curves is extended as a straight line. Levels have Kumagai and Oba's correction (Phys. Rev. B 89, 195205), and count from that method's own band edges. The ions beyond the cell are added, as a second vibration that a point charge displaces, to the relaxation energies, Huang–Rhys factors, light, barriers and cross-sections. Cross-sections follow Alkauskas, Yan and Van de Walle (Phys. Rev. B 90, 075202), on each method's anharmonic curves. All take HSE06's electron–phonon coupling with the bands within 26 meV of the edge, uncorrected for the cell's charge, and a point charge's Sommerfeld factor at HSE06's harmonic mean mass. That analysis is by our own code. There is no spin–orbit coupling, dispersion term, vibrational entropy or narrowing of the gap by vibrations.", "lab_check": {"result": "This kind missed most of the marks that were set before it was compared with measurements. Only its levels passed. The figures are HSE06's, mostly for Si, Ge and GaN, and no gate oxide or silicon nitride was checked.", "levels": "Passed in HSE06 and DD-r²SCAN, and missed in the other two. 55 of 57 were found, and missed by 0.13 eV on average (10% of the gap), and by up to 0.67. DD-r²SCAN's missed by 0.13, HISS's by 0.18 and r²SCAN's by 0.28. Differences within a host missed by 0.14 eV, which is 90% of their mean size, though those over 0.2 eV had the right sign in 93% of pairs. The only three in oxides (Ga₂O₃ and ZnO) were all about 0.4 eV too shallow (34 to 71% of their depth). HSE06's gaps of GaN and AlN are 8% too narrow, and the other hybrids' 5 to 16% too wide. Oxides' gaps may be further off.", "relaxation_energies": "Missed. 20 were too large by 0.17 eV on average (53% of the measured mean), as an offset and not a factor, and the other hybrids' were larger still. In GaN about 0.07 eV of that comes from how the measured ones are defined. Changes within a host were good to 28%, and those over 0.1 eV had the right sign in 96% of pairs. Ten phonon energies were 37% too low, largely as they leave out the ions beyond the cell.", "light": "Missed. All 16 energies were too low, by 0.45 eV on average (17%; DD-r²SCAN's missed by 12% and HISS's by 11%) and by up to 1.3 in ZnO, though changes over 0.2 eV within a host all had the right sign. Ten widths in GaN were within 11% on average, but their order was unreliable.", "cross_sections": "Missed badly. 30 of 44 got a value. The 16 that release under three times their relaxation energy were off by a median factor of 10, and by up to 10⁵. The other 14 were off by a median factor of about 6,000, and by up to 10¹⁰ or more, nearly all too low, as were all 7 at attractive centres.", "barriers": "Missed. The cross-sections' own had a value for only 11, which missed by 0.02 eV on average, or as much as their size. Of the 16 classical barriers on the curves, 8 were under 0.1 eV, and the rest were 0.12 to 2.3 eV. So a high barrier or a small cross-section here doesn't show that the real capture is slow."}, "known_error": "A random sample, of 69 levels of 25 defects, was repeated in HSE06 in a cell about twice as large, at one k-point. In gaps over 2 eV the levels moved by 0.3% of the gap on average, the relaxation energies by 1.5% of their mean and the barriers by 5% of theirs. In narrower gaps those were 1.3%, 7% and 27%, the last mostly in a few cases. Cross-sections typically moved under twofold, but at worst by over 10⁵ (in Ge). By the later, fuller set of those repeats, about one in nine distances between the minima, and one in seven Huang–Rhys factors, moved by 10% or more. Searching 26 crossings in all coordinates changed their barriers by about 20% of their mean, and lowered 5 by over 0.1 eV. In a small cell, VASP's HSE06 repeated 172 sums of the two relaxation energies to 0.3% of their mean in the wider gaps, and to 0.5% in the narrower. In one more it ended in another electronic state, and was 55% higher. A barrier that rests on an extended curve is rough. Searching 61 defects again, with three times the random moves, found a lower state at 7 of their 183 stable charges (4%).", "definitions": "Q is the mass-weighted distance along the straight line from the higher charge's minimum (x = 0) to the lower's (x = 1). A charge's relaxation energy is its energy at the other's structure above its own minimum. Its phonon energy is from the cell's curvature along Q about that minimum, and its Huang–Rhys factor counts the phonons in its relaxation. A barrier on the curves is the least classical energy at which the two states meet, with the carrier at its band's edge. Tunnelling or a crossing off the line can make a real activation energy far lower, and a repulsive centre's field adds to it. Marcus's is (released − λ)²/4λ, for the mean relaxation energy λ, where the two are within twofold. A capture is inverted if it releases more than the final charge's relaxation energy. Light's energies are vertical ones, between the level and that band's edge. They're given where they lie in the gap and both charges keep the carrier on the defect, and don't show that it glows. A width is at half height, for a Gaussian. It takes one vibration along the line for all those in the cell, and so is narrower than they would give wherever soft and stiff ones both take part. A cross-section is for direct capture by many phonons alone, into one final structure, and is the coefficient over √(3kT/m), with the density-of-states mass. It leaves out capture through excited or hydrogen-like states, other vibrations, Auger capture and light, so a real one can be far larger. The carrier is taken to be in its band, though many oxides trap holes by themselves. A host's atom between the sites, with an empty site beside it, has sometimes just swung aside by about 1 Å, with its bonds whole. A small v is a vacancy.", "notes_with_values_in_HSE06_unless_they_name_another_method": ["In this host HSE06 traps a hole with no defect, about 0.35 eV from its band's edge. So a defect binds one only by as much as its level is deeper than that.", "Some of these results are doubtful; see the notes after them."], "band_gap_eV": {"HSE06": 5.62, "DD-r²SCAN": 6.33, "HISS": 6.49, "r²SCAN": 4.47}, "level_above_valence_band_eV": {"HSE06": 0.75, "DD-r²SCAN": 1.14, "HISS": 1.23, "r²SCAN": 0.16}, "distance_between_the_minima_u½Å": {"HSE06": 3.11, "DD-r²SCAN": 3.26, "HISS": 3.39, "r²SCAN": 2.55}, "longest_move_of_an_atom_Å": {"HSE06": 0.17, "DD-r²SCAN": 0.15, "HISS": 0.16, "r²SCAN": 0.13}, "part_of_each_relaxation_energy_from_ions_beyond_the_cell_eV": 0.29, "states": [{"charge": -1, "net_spin_μB": 1, "structure_in_HSE06": "One Y lies on a 7-fold site of Hf, with 7 O at 2.17 to 2.34 Å. One Y lies on a 7-fold site of Hf, with 7 O at 2.15 to 2.41 Å. Those two atoms are 3.56 Å apart.", "relaxation_is_a_rough_one_from_an_extended_curve_in": "HSE06, DD-r²SCAN, HISS and r²SCAN", "relaxation_energy_eV": {"HSE06": 1.0, "DD-r²SCAN": 1.14, "HISS": 1.33, "r²SCAN": 0.8}, "phonon_energy_meV": {"HSE06": 27, "DD-r²SCAN": 27, "HISS": 28, "r²SCAN": 22}, "Huang_Rhys_factor": {"HSE06": 30.0, "DD-r²SCAN": 35.0, "HISS": 41.0, "r²SCAN": 27.0}}, {"charge": -2, "net_spin_μB": 0, "structure_in_HSE06": "One Y lies on a 7-fold site of Hf, with 7 O at 2.17 to 2.34 Å. One Y lies on a 7-fold site of Hf, with 7 O at 2.16 to 2.37 Å. Those two atoms are 3.57 Å apart.", "relaxation_energy_eV": {"HSE06": 1.31, "DD-r²SCAN": 1.34, "HISS": 1.43, "r²SCAN": 0.98}, "phonon_energy_meV": {"HSE06": 30, "DD-r²SCAN": 30, "HISS": 30, "r²SCAN": 30}, "Huang_Rhys_factor": {"HSE06": 37.0, "DD-r²SCAN": 39.0, "HISS": 42.0, "r²SCAN": 27.0}}], "electron_capture": {"reaction": "Y_Hf–Y_Hf(-1) + e⁻ → Y_Hf–Y_Hf(-2)", "centre": "repulsive", "energy_released_eV": {"HSE06": 4.87, "DD-r²SCAN": 5.19, "HISS": 5.26, "r²SCAN": 4.3}, "barrier_on_the_curves_eV": {"DD-r²SCAN": "over 2.5", "HISS": "over 2.5"}, "Marcus's_barrier_eV": {"HSE06": "over 2.5", "DD-r²SCAN": "over 2.5", "HISS": "over 2.5", "r²SCAN": "over 2.5"}, "emitted_light_eV": {"HSE06": 3.56, "DD-r²SCAN": 3.85, "HISS": 3.83, "r²SCAN": 3.32}, "its_width_at_0_K_eV": {"HSE06": 0.56, "DD-r²SCAN": 0.55, "HISS": 0.56, "r²SCAN": 0.54}, "doubts_on_the_cross_section": "In HSE06 the capture releases over three times its relaxation energy, where one vibration gives far too little, and other routes usually take over.", "direct_multiphonon_cross_section_at_300_K_cm²": {"HSE06": "under 1e-24", "DD-r²SCAN": "under 1e-24", "HISS": "under 1e-24", "r²SCAN": "under 1e-24"}, "in_HSE06": {"coupling_eV_per_u½Å": 0.0055, "coupling_taken_at": "Y_Hf–Y_Hf(-1)", "Sommerfeld_factor_at_300_K": 0.015}}, "hole_capture": {"reaction": "Y_Hf–Y_Hf(-2) + h⁺ → Y_Hf–Y_Hf(-1)", "centre": "attractive", "energy_released_eV": {"HSE06": 0.75, "DD-r²SCAN": 1.14, "HISS": 1.23, "r²SCAN": 0.16}, "barrier_rests_on_an_extended_curve_in": "HSE06, DD-r²SCAN, HISS and r²SCAN", "barrier_on_the_curves_eV": {"HSE06": 0.02, "DD-r²SCAN": 0.0, "HISS": 0.0}, "Marcus's_barrier_eV": {"HSE06": 0.04, "DD-r²SCAN": 0.0, "HISS": 0.0, "r²SCAN": 0.15}, "absorbed_light_that_frees_the_carrier_eV": {"HSE06": 2.06, "DD-r²SCAN": 2.48, "HISS": 2.66, "r²SCAN": 1.15}, "doubts_on_the_cross_section": "A value over 1.7e-14 cm² passes what s-wave scattering allows at 300 K, so it only shows that the capture is very fast.", "direct_multiphonon_cross_section_at_300_K_cm²": {"HSE06": 5.2e-13, "DD-r²SCAN": 1.1e-12, "HISS": 9.4e-13, "r²SCAN": 4.4e-15}, "its_range_among_the_hybrids_in_decades": 0.3, "in_HSE06": {"coupling_eV_per_u½Å": 0.041, "coupling_taken_at": "Y_Hf–Y_Hf(-1)", "Sommerfeld_factor_at_300_K": 18.0, "coefficient_at_300_K_cm³_per_s": 3.9e-06, "cross_section_cm²": {"150 K": 1.1e-12, "450 K": 3.4e-13}, "its_activation_energy_near_300_K_eV": -0.03}}, "agreement_between_methods": {"the_level_lies": {"in the gap's lower half": "HSE06, DD-r²SCAN, HISS and r²SCAN"}, "the_lower_barrier_on_the_curves_is": {"the hole's": "HSE06, DD-r²SCAN, HISS and r²SCAN"}, "the_electron's_capture_is": {"inverted": "HSE06, DD-r²SCAN, HISS and r²SCAN"}, "the_hole's_capture_is": {"not inverted": "HSE06, HISS and r²SCAN", "inverted": "DD-r²SCAN"}, "range_of_λ_among_the_hybrids_as_percent_of_its_mean": 18}, "atoms_in_HSE06": {"orbital_that_takes_the_carrier": "By Löwdin's projections at x = 0.5 and one k-point, which can make like atoms differ, it has 54% on O14 (mostly p), 20% on O12 (mostly p) and 5% on O15 (mostly p), and 13% on the half of the atoms that is furthest from the defect.", "bonds_and_near_distances_that_change_most_Å_from_-1_to_-2": ["O12–O14 2.43 → 2.70", "Zr1–O14 2.285 → 2.134", "O12–Y2 2.414 → 2.281", "Hf1–O14 2.153 → 2.051", "Hf1–O13 2.140 → 2.236", "Hf2–O14 2.225 → 2.141", "Zr1–O16 2.185 → 2.264"], "columns": "atom | place at x = 0, in Å from the defect's middle | move to x = 1, in Å | moments at x = 0 and 1, in μB | Bader charges likewise", "nearest_atoms": ["Y1 | 1.31 1.20 -0.01 | 0.00 -0.01 0.00 | 0.00 0.00 | 2.27 2.27", "Y2 | -1.31 -1.20 0.01 | -0.01 -0.01 0.00 | 0.01 0.00 | 2.27 2.27", "O1 | -2.18 -2.98 -0.82 | -0.04 0.01 -0.02 | 0.01 0.00 | -1.39 -1.39", "O2 | 0.41 3.00 -0.81 | 0.01 0.01 0.01 | 0.00 0.00 | -1.38 -1.38", "O3 | -2.75 -0.11 1.29 | -0.01 0.01 0.01 | 0.00 0.00 | -1.39 -1.39", "O4 | -0.06 0.15 1.37 | -0.01 0.01 0.00 | 0.00 0.00 | -1.39 -1.39", "O5 | -0.21 0.15 -1.39 | -0.02 0.03 0.01 | 0.00 0.00 | -1.40 -1.40", "O6 | -0.69 -2.26 1.92 | -0.01 0.02 0.02 | 0.00 0.00 | -1.37 -1.36", "O7 | 3.16 2.25 -0.83 | -0.01 0.00 0.00 | 0.00 0.00 | -1.38 -1.38", "O8 | 1.93 2.23 1.93 | 0.00 -0.01 0.00 | 0.00 0.00 | -1.36 -1.37", "O9 | 2.53 -0.26 -1.34 | -0.04 0.00 0.00 | 0.01 0.00 | -1.39 -1.40", "O10 | 2.65 -0.19 1.30 | 0.00 -0.02 -0.01 | 0.00 0.00 | -1.39 -1.39", "O11 | -2.94 -0.10 -1.33 | -0.01 0.00 0.00 | 0.00 0.00 | -1.39 -1.39", "O12 | 0.69 -2.26 -0.81 | -0.17 0.01 -0.01 | 0.21 0.00 | -1.26 -1.38", "Hf1 | 4.03 -1.03 -0.01 | -0.05 -0.12 -0.03 | 0.00 0.00 | 2.77 2.77", "Hf2 | 1.32 -3.97 0.02 | 0.05 0.10 -0.05 | -0.01 0.00 | 2.75 2.76", "O13 | 5.26 0.21 1.23 | -0.01 -0.02 -0.01 | 0.00 0.00 | -1.39 -1.39", "O14 | 3.06 -2.81 -0.73 | 0.08 -0.08 0.01 | 0.66 0.00 | -0.95 -1.38", "O15 | 5.66 -2.17 -0.77 | 0.07 0.01 0.01 | 0.04 0.00 | -1.37 -1.38", "Zr1 | 3.67 -3.89 -2.65 | -0.01 0.04 0.09 | 0.00 0.00 | 2.73 2.73", "O16 | 5.24 -4.86 -3.83 | 0.01 0.00 0.01 | 0.00 0.00 | -1.38 -1.39"]}, "curves_in_HSE06": {"columns": "x | Q in u½Å | the cell's energy in eV above its own minimum, of Y_Hf–Y_Hf(-1) | of Y_Hf–Y_Hf(-2). Brackets mark a point that the curve leaves out, as one charge's electrons are changing their state there or before it, and a dash one that wasn't obtained.", "points": ["-1.69 | -5.26 | 2.610 | 7.260", "-1.25 | -3.90 | 1.407 | 5.111", "-0.83 | -2.59 | 0.607 | 3.385", "-0.42 | -1.30 | 0.150 | 2.035", "0.00 | 0.00 | 0.000 | 1.022", "0.25 | 0.78 | 0.051 | 0.578", "0.50 | 1.56 | 0.196 | 0.258", "0.75 | 2.33 | 0.412 | 0.065", "1.00 | 3.11 | (0.602) | 0.000", "1.37 | 4.26 | (0.729) | 0.143", "1.75 | 5.45 | – | 0.606", "2.14 | 6.65 | – | 1.407", "2.53 | 7.89 | – | 2.609"]}, "repeats": {"HSE06_in_96_sites_at_one_k_point": {"note": "A relaxation energy is a rough one, from an extended curve.", "level_above_valence_band_eV": 0.79, "distance_u½Å": 3.07, "relaxation_energies_eV": [0.99, 1.26], "barriers_eV": {"electron": 2.27, "hole": 0.01}}}, "host_crystal": {"primitive_cell_Å": ["0.0000 5.0511 0.0000", "-0.0077 0.0000 5.0781", "5.2654 0.0000 -0.0080"], "supercell_matrix": [[-2, 1, -1], [1, -2, -1], [-1, -2, 1]], "nearest_image_Å": 12.5, "means_over_directions_in_r²SCAN": {"optical_permittivity": 4.88, "static_permittivity": 23.6, "mean_longitudinal_optical_phonon_meV": 83}, "masses_of_one_band_and_valley_in_HSE06": {"electron": {"density_of_states": 1.8, "harmonic_mean": 1.8}, "hole": {"density_of_states": 2.5, "harmonic_mean": 1.7}}}, "notes_on_the_results": {"notes_with_values_in_HSE06_unless_they_name_another_method": ["Y_Hf–Y_Hf(-1) is never the lowest charge (a negative U), by at least 0.28 eV: 0 and -2 are equal at 1.04 eV from the valence band's edge.", "In the search for starts this pair at -1 and -2 lay above its separated parts at every Fermi level, so there it isn't bound, and would last only while they can't move."]}, "run_times": ["HSE06 relaxation and search for lower electronic states in our DFT code, 3 runs (144 atoms): 27 to 39 s each on one H100.", "HSE06 in our DFT code: both charges' relaxations, the points of both curves, and the searches for lower electronic states, 2 runs (96 to 144 atoms): 158 to 230 s each on one H100.", "HSE06 relaxation of the perfect supercell, and band edges in the primitive cell, in our DFT code, 2 runs (96 to 144 atoms): 12 to 24 s each on one H200.", "HSE06 electron–phonon couplings with the band edges in our DFT code (144 atoms): 101 s on one H100.", "DD-r²SCAN in our DFT code: both charges' relaxations, the points of both curves, and the searches for lower electronic states (144 atoms): 299 s on one H100.", "DD-r²SCAN relaxation of the perfect supercell, and band edges in the primitive cell, in our DFT code (144 atoms): 24 s on one H200.", "HISS in our DFT code: both charges' relaxations, the points of both curves, and the searches for lower electronic states (144 atoms): 393 s on one H100.", "HISS relaxation of the perfect supercell, and band edges in the primitive cell, in our DFT code (144 atoms): 34 s on one H200.", "r²SCAN in our DFT code: both charges' relaxations, the points of both curves, and the searches for lower electronic states (144 atoms): 1,135 s on 32 vCPUs (AMD EPYC 9755).", "r²SCAN relaxation of the perfect supercell, and band edges in the primitive cell, in our DFT code (144 atoms): 17 s on 32 vCPUs (AMD EPYC)."]}